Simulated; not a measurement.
{"formula": "C2H8CoMoN2O4", "space_group": "P2_1/c", "property": "refractive index and optical absorption", "method": {"name": "r²SCAN+rVV10 by independent particles, moved to HSE06's gap, without excitons, local fields, phonons or spin–orbit coupling", "program": "dft", "known_error": "We have no test on magnets, and in our tests on 54 other crystals with direct gaps over 1.2 eV, it missed the refractive index measured below the gap by 3% on average."}, "notes": ["The onsets share the error of HSE06's gap. In our tests on 44 magnetic insulators of 3d metals, HSE06 missed the measured gap, mostly an edge of absorption, by 0.7 eV on average, and was usually too wide.", "The remaining notes are on the crystal's structure and ground state.", "Without a U, the gap in r²SCAN+rVV10 of a compound with moments on an open d shell can be several times too narrow.", "r²SCAN+rVV10 can choose the wrong magnetic order, or give one to a crystal that really has none."], "caution": "Some of these results are doubtful; see the notes after them.", "structure": {"cell": {"a": 10.19, "b": 9.518, "c": 7.089, "beta": 106.93}, "sites": [["N", "4e", 0.1638, 0.049, 0.2604], ["N", "4e", 0.3282, 0.691, 0.8045], ["H", "4e", -0.0059, 0.5946, 0.6788], ["H", "4e", 0.1073, 0.5931, 0.5283], ["H", "4e", 0.1293, 0.1308, 0.1667], ["H", "4e", 0.1391, 0.6943, 0.2507], ["H", "4e", 0.1415, 0.0731, 0.3884], ["H", "4e", 0.1794, 0.6897, 0.9538], ["H", "4e", 0.3452, 0.7388, 0.6859], ["H", "4e", 0.3942, 0.7382, 0.924], ["Co", "4e", 0.377, 0.025, 0.3127], ["Mo", "4e", 0.3413, 0.1026, 0.7923], ["C", "4e", 0.1012, 0.5856, 0.679], ["C", "4e", 0.184, 0.703, 0.8028], ["O", "4e", 0.1693, 0.1337, 0.6689], ["O", "4e", 0.3548, 0.0093, 0.0143], ["O", "4e", 0.4115, 0.0064, 0.624], ["O", "4e", 0.424, 0.2324, 0.346]], "relaxed_in": "r²SCAN+rVV10", "starting_structure": "a measured one from the Crystallography Open Database"}, "values": {"refractive_index_at_long_wavelengths": 1.8, "electronic_permittivity": 3.24, "refractive_index_at_589_nm": 1.83, "refractive_index_at_589_nm_by_polarisation": {"perpendicular to the bc plane": 1.8, "along b": 1.83, "along c": 1.86}, "birefringence_at_long_wavelengths": 0.048, "birefringence_at_589_nm": 0.057, "abbe_number": 34, "onset_of_direct_absorption_at_1_per_μm_eV": 3.87, "onset_above_band_gap_eV": 0.04, "onset_of_direct_absorption_at_10_per_μm_eV": 4.82, "direct_absorption_at_589_nm_per_μm": 0, "efficiency_of_an_ideal_solar_cell_0.5_μm_thick_by_direct_absorption_percent": 0.1}, "ground_state": {"method": "r²SCAN+rVV10", "program": "dft", "energy_above_hull_meV_per_atom": 78, "magnetic_order": "ferromagnetic", "kind_of_order_is_decided_in_this_method": false}, "notes_on_the_results": {"notes": ["Every transition is moved up by 2.29 eV, which makes the least direct gap 3.83 eV, as in HSE06. That is also its band gap.", "The transition across r²SCAN+rVV10's least direct gap, at Γ, is forbidden or nearly so: its Kane energy 2|p|²/m is under 0.01 eV. No transition at that point up to 3.0 eV higher has a mean Kane energy of 1 eV.", "Some polarisation reaches 1 per μm at 3.86 eV, and at 4.04 eV all of them do, a spread of 0.19 eV. The first polarisation lies at 4° from c and the last at 10° from a, 59° apart.", "Up to 11 eV, the mean ε₂, smoothed by 0.1 eV, has 6 peaks, of which the lowest in energy and the most prominent are 0.31 at 4.1 eV, 1.2 at 5.3 eV, 3.5 at 7.8 eV and 3.0 at 10.3 eV.", "The shift exceeds the gap that it corrects, so the strength of the absorption near the edge is uncertain. Where that absorption is strong, the index is uncertain too, even at long wavelengths. In a magnet one shift for all transitions is crude, and those within an ion's own shell, which colour many such crystals, are missing. Local fields would lower the index and the absorption most for light polarised perpendicular to its layers. In our tests on four layered semiconductors, that index less the one within the layers was 0.2 to 0.6 too high, so a large birefringence may be half the real one, and a small one many times too small or of the wrong sign.", "The remaining notes are on the crystal's structure and ground state.", "Its volume ends 5% smaller than in the measured structure from which it began. The calculation leaves out thermal and zero-point expansion.", "The magnetic order is undecided, since the lowest states are too close to rank with confidence.", "The gap depends on the order: in r²SCAN+rVV10 and on the same k-points, another state, with opposed spins and no net moment, has a gap that is 0.11 eV wider."]}, "run_times": {"this_property": ["HSE06 single point with band energies (72 atoms, 12 k-points, bands at 7 k-points, spin-polarised): 3.9 min on 32 vCPUs (Intel Xeon).", "r²SCAN+rVV10 single point with independent-particle optics (72 atoms, 72 k-points, 373 bands, k·p interpolation between the k-points, spin-polarised): 3.6 min on 16 vCPUs (AMD EPYC).", "r²SCAN+rVV10 single point with independent-particle optics, with its SCF unconverged, 2 runs (72 atoms, 72 k-points, 1 k-point for the optics, 132 empty bands, spin-polarised): 8.4 to 18 min each on 16 vCPUs (AMD EPYC).", "r²SCAN+rVV10 single point with independent-particle optics (72 atoms, 72 k-points, 1 k-point for the optics, 132 empty bands, spin-polarised): 9.2 min on 32 vCPUs (AMD EPYC).", "Together these used 15 vCPU-hours."]}}